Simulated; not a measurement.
{"formula": "CuMnAu2O6", "space_group": "C2/c", "property": "Bader charges", "method": {"name": "r²SCAN+U (U = 3 eV on Cu and 1.7 eV on Mn), with Bader's analysis of the density", "program": "our DFT code", "known_error": "In our tests on over 100 crystals, our DFT code's and VASP's mean charges of an element differed by 0.01 e in the median, and by about 0.3 e at most, in perchlorates, where our DFT code's match a calculation with all the electrons."}, "notes": ["A Bader charge is not an oxidation state: in a salt it's usually smaller, and in an alloy it also counts how the atoms share the space.", "Our own script averages the atoms' charges, and gives any maximum of the density on a bond between two like atoms of a non-metal or metalloid to those atoms.", "The values leave out spin–orbit coupling.", "The remaining notes are on the crystal's structure and ground state.", "In our tests on ten oxides and oxychlorides of divalent Cu, the gap in r²SCAN with a U missed measured ones by 0.4 eV on average, and was from 1.0 too narrow to 0.4 too wide.", "r²SCAN+U can choose the wrong magnetic order, or give one to a crystal that really has none.", "Where Cu is beyond divalent, the gap and the moments can be false: r²SCAN with a U gave both to LaCuO₃, whose films are paramagnetic metals (Wang et al., arXiv:2504.07369, 2025)."], "caution": "The crystal's structure or ground state is in some doubt; see the notes after the results.", "values": {"mean_charges_e": {"Cu": 1.25, "Mn": 2.0, "Au": 1.23, "O": -0.95}, "mean_basin_volumes_Å3": {"Cu": 9.8, "Mn": 7.2, "Au": 15.9, "O": 11.1}}, "structure": {"cell": {"a": 9.844, "b": 9.395, "c": 4.982, "beta": 92.14}, "sites": [["Cu", "4e", 0, 0.0863, 0.25], ["Mn", "4e", 0, 0.5904, 0.25], ["Au", "8f", 0.2531, 0.1544, 0.7581], ["O", "8f", 0.1087, 0.2644, 0.9511], ["O", "8f", 0.1209, 0.0534, 0.5335], ["O", "8f", 0.102, 0.4451, 0.4394]], "relaxed_in": "r²SCAN+U (U = 3 eV on Cu and 1.7 eV on Mn)", "starting_structure": "a calculated one from the Alexandria database"}, "ground_state": {"method": "r²SCAN+U", "program": "our DFT code", "energy_above_hull_meV_per_atom": 133, "magnetic_order": "antiferromagnetic"}, "notes_on_the_results": {"notes": ["The remaining notes are on the crystal's structure and ground state.", "The ground state's band edges weren't searched for again with spin–orbit coupling, so its gap with that may be too wide."]}, "run_times": {"this_property": ["Our DFT code, r²SCAN+U single point with Bader charges (40 atoms, 192 k-points, spin-polarised): 4.7 min on 16 vCPUs (AMD EPYC)."]}}